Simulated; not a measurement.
{"formula": "MgSeO4", "space_group": "Pnma", "property": "point defect", "of": {"defect": "interstitial Mg"}, "method": {"name": "HSE06 supercell at one k-point, with the atoms held where r²SCAN left them after a search in PBEsol, and corrected for its size", "program": "VASP 6.6.1, with our DFT code for the band gap and the permittivities, and pydefect 0.10.1 for the correction"}, "notes": ["Charges from +2 to 0 were calculated, in a supercell of 96 atoms whose images lie 11.3 Å apart. There, at one mean-value k-point, away from Γ, VASP relaxed eight defect structures with PBEsol, and then, with r²SCAN, the best at each charge that the defect held. A relaxation stops, often at its first step in the second functional, once it is predicted to gain under 4 meV more in the first or 8 meV in the second, and that gain is counted. One that runs out of steps may have up to 50 meV left. The size correction (after Kumagai and Oba) uses a static permittivity of 7.2 to 8.5 by axis.", "Only its likeliest places were calculated, so a lower one may have been missed. Only the nearest neighbours are listed, so longer bonds may be left out.", "The remaining notes are on the crystal's structure and ground state.", "The gap in r²SCAN is typically 20 to 30% too narrow, by our tests."], "caution": "Some of these results are doubtful; see the notes after them.", "structure": {"cell": {"a": 9.035, "b": 6.712, "c": 4.918}, "sites": [["Mg", "4a", 0, 0, 0], ["Se", "4c", 0.1808, 0.25, 0.4756], ["O", "4c", 0.1219, 0.25, 0.7941], ["O", "4c", 0.3644, 0.25, 0.4444], ["O", "8d", 0.1247, 0.0467, 0.3281]], "relaxed_in": "r²SCAN", "starting_structure": "a calculated one from the Materials Project"}, "values": {"host_band_gap_eV": 5.63, "stable_charges": [2, 1, 0], "further_charges_may_be_stable": true, "transition_levels": [{"charges": "+2/+1", "above_valence_band_eV": 3.34, "below_conduction_band_eV": 2.29}, {"charges": "+1/0", "above_valence_band_eV": 3.64, "below_conduction_band_eV": 1.99}]}, "ground_state": {"method": "r²SCAN", "program": "our DFT code", "energy_above_hull_meV_per_atom": 0, "magnetic_order": "none"}, "notes_on_the_results": {"notes": ["VASP then ran HSE06 on three of the defect's structures and on the perfect cell, with the atoms held. Those are the states that were stable in r²SCAN or might become so, and the hybrid hasn't tested any other charge. The valence-band top is the perfect cell's highest level, moved by r²SCAN's step from its k-point to the true top, and the gap of 5.6 eV is HSE06's by our DFT code.", "As the Fermi level rises through the gap, the defect's charge goes from +2 to +1, then 0. (+2/+1) lies 3.34 eV above the valence-band top and 2.29 eV below the conduction-band bottom. (+1/0) lies 3.64 eV above the valence-band top and 1.99 eV below the conduction-band bottom. No negative state was found to be stable in the gap.", "Counting from the valence-band top, the study from r²SCAN's energies, in the same gap, has (+2/+1) at 3.11 eV; (+1/0) at 3.60 eV.", "At a charge of +2, it has 6 O at 2.03 to 2.35 Å. At a charge of +1, with one unpaired electron and 85% of the atoms' spin on two O and one Se, it has 5 O at 1.96 to 2.38 Å. At a charge of 0, it has 6 O at 1.93 to 2.29 Å.", "No run was made at a negative charge, since the search stops where PBEsol shows no level of the defect's own for more electrons, so such a state isn't ruled out.", "HSE06 often makes so wide a gap too narrow, by a few tenths of an eV or, in the widest, by over 2 eV, so levels may lie further from one edge or both than is given, and one just inside the true gap may be missed.", "Another form of this crystal is 2 meV per atom lower, so this one may be unstable to a distortion that this supercell can't hold."], "on_the_method": {"known_error": "This sort of defect wasn't checked systematically, but donors' levels deeper than 0.1 eV were 0.3 eV from measured ones on average, and anion vacancies' 0.5 eV."}}, "run_times": {"this_property": ["Our DFT code, r²SCAN single point (24 atoms, 36 k-points): 13 s on 4 vCPUs (AMD EPYC).", "Our DFT code, HSE06 single point with band energies (24 atoms, 16 k-points, bands at 2 k-points): 80 s on 16 vCPUs (AMD EPYC).", "Our DFT code, r²SCAN single point with band energies (24 atoms, 90 k-points, bands at 4 k-points): 21 s on 4 vCPUs (AMD EPYC).", "Our DFT code, r²SCAN DFPT Γ-point phonons, permittivity and Born charges with their ground state (24 atoms, 36 k-points, further k-points of its own for the field's response): 57 s on 16 vCPUs (AMD EPYC).", "pydefect, finite-size charge corrections, 10 runs: 2 to 4 s each on 4 vCPUs, summing to 27 s.", "Its runs, timed or not, include those on the perfect crystal, and the semilocal search for the defect's structures."]}}